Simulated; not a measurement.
{"formula": "TlIrH2Cl8", "space_group": "P-1", "property": "effective masses", "method": {"name": "r²SCAN+rVV10 without spin–orbit coupling or phonons, as the bare bands' conductivity masses, averaged over each edge's carriers at 300 K", "program": "The DFT code and BoltzTraP2 26.3.1"}, "notes": ["A carrier's mass is the harmonic mean over directions.", "The distance to the next band is the least at one k-point, among the states within 0.1 eV of the edge.", "Spin–orbit coupling on its heavy atoms can change the masses markedly.", "Values are capped at 50 mₑ. A heavier mass is only rough, and the interpolation's noise can make it far too light.", "Coordinates of k are in the reciprocal axes of the conventional cell.", "The remaining notes are on the crystal's structure and ground state.", "In our tests on compounds of Rh, Ir, Pd, Pt or Au with oxygen or a halogen, the gap in r²SCAN+rVV10 was typically 30 to 50% narrower than HSE06's, which may itself be too wide."], "caution": "Some of these results are doubtful; see the notes after them.", "structure": {"cell": {"a": 5.939, "b": 6.256, "c": 7.32, "alpha": 88.79, "beta": 89.17, "gamma": 87.13}, "sites": [["Tl", "1a", 0, 0, 0], ["Ir", "1b", 0, 0, 0.5], ["H", "2i", 0.2591, 0.3151, 0.2384], ["Cl", "2i", 0.211, 0.8173, 0.2764], ["Cl", "2i", 0.2347, 0.8493, 0.7253], ["Cl", "2i", 0.2363, 0.2906, 0.4695], ["Cl", "2i", 0.2774, 0.3303, 0.0395]], "relaxed_in": "r²SCAN+rVV10", "starting_structure": "a calculated one from the Alexandria database"}, "values": {"electron_mass_mₑ": 3.0, "electron_masses_by_direction_mₑ": {"at 5° from [110]": 1.5, "at 5° from the normal to the ab plane": 3.8, "at 4° from [1−10]": 13}, "electron_density_of_states_mass_mₑ": 7.0, "effective_density_of_conduction_states_at_300_K_per_cm3": 4.7e+20, "conduction_bottom_at": "near k = (−0.2, 0.22, 0.5)", "distance_to_the_next_conduction_band_eV": 1.06, "hole_mass_mₑ": 3.6, "hole_masses_by_direction_mₑ": {"at 5° from the normal to the ac plane": 1.9, "at 5° from a": 3.3, "along c": "over 50"}, "hole_density_of_states_mass_mₑ": 5.6, "effective_density_of_valence_states_at_300_K_per_cm3": 3.3e+20, "valence_top_at": "zone-boundary point k = (0.5, 0.5, 0.5)", "distance_to_the_next_valence_band_eV": 0.28}, "ground_state": {"method": "r²SCAN+rVV10", "program": "dft", "energy_above_hull_meV_per_atom": 41, "magnetic_order": "none"}, "notes_on_the_results": {"notes": ["Holes, whose edge lies at the zone-boundary point k = (0.5, 0.5, 0.5): 1.92 mₑ at 5° from the normal to the ac plane, 3.28 at 5° from a and 660 along c, with a harmonic mean of 3.63. Their density-of-states mass, with all bands and valleys, is 5.58 mₑ. At the edge's own wavevector, the next band lies 0.64 eV lower. Among the states within 0.1 eV of the edge, that vertical distance falls to about 0.28 eV.", "HSE06 puts the conduction bottom at Γ, so the electrons' masses may differ from these.", "HSE06 puts the valence top at zone-boundary point k = (0.5, 0.5, 0), so the holes' masses may differ from these.", "The gap of these bands, 1.18 eV, is well under HSE06's with spin–orbit coupling, 1.98, so their edges may be other states than the real ones, or have other shapes."], "on_the_method": {"known_error": "We have no test on bands as narrow as its holes', whose masses depend strongly on the functional, and whose real carriers often hop as small polarons."}}, "run_times": {"this_property": ["r²SCAN+rVV10 single point with band energies, 5 runs (12 atoms, 36 k-points): from 5 s (bands at 98 k-points) to 24 s (bands at 320 k-points) on 16 vCPUs, summing to 74 s.", "r²SCAN+rVV10 single point with band energies (12 atoms, 36 k-points, bands at 1 k-point): 9 s on 4 vCPUs (Intel Xeon).", "BoltzTraP2, band interpolation and Boltzmann transport (12 atoms, 3 bands, 617 irreducible k-points): 7 s on 4 vCPUs (AMD EPYC).", "Together these used 21 vCPU-minutes."]}}